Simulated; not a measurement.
{"formula": "MgCu", "space_group": "Pm-3m", "property": "optical response and colour of a metal", "method": {"name": "r²SCAN", "program": "dft", "known_error": "In our tests on 21 metals, its reflectance near 633 nm missed the measured one by 4 percentage points in the median, but by 19 to 28 in copper, TiN and AuAl₂, and in an earlier test by 38 in VN."}, "notes": ["The spectrum is that of independent particles, without local fields or spin–orbit coupling. The free electrons' damping isn't calculated, but taken as 0.1 eV. The transitions between bands are smeared by 0.1 eV, and their lifetimes, which would smooth peaks and dips, are left out.", "A reflectance is a flat surface's at normal incidence, and the colour is that of its mirror reflection in daylight. They and ε are means over polarisations. The film is free-standing and has that mean ε, and the sunlight is AM1.5G. The sphere is far smaller than the wavelength, and a value for a range is a mean over photon energy. The dip is the lowest clear local minimum from 390 to 750 nm, and its place is only rough.", "r²SCAN puts the filled d bands of Cu too high, so any transitions from them begin too low, in a true metal by some tenths of an eV.", "The lowest plasmon is taken as the first energy at which ε₁ rises through zero with an ε₂ under 2, or under 5 if that zero is sharp. The strongest peak of energy loss can lie far higher. Over 8 eV ε₁ often grazes zero, so the plasmon can be many eV wide, and another zero could have counted. Its energy hasn't been tested against measurement."], "caution": "The crystal's structure or ground state is in some doubt; see the notes after the results.", "structure": {"cell": {"a": 3.119}, "sites": [["Mg", "1a", 0, 0, 0], ["Cu", "1b", 0.5, 0.5, 0.5]], "relaxed_in": "r²SCAN", "starting_structure": "a calculated one from the Open Quantum Materials Database"}, "values": {"unscreened_plasma_energy_of_free_electrons_eV": 8.67, "lowest_plasmon_eV": 12.03, "interband_onset_eV": null, "reflectance_percent": {"450 nm": 81, "550 nm": 83, "633 nm": 74, "650 nm": 71}, "permittivity_at_633_nm": {"ε1": -20, "ε2": 27}, "dip_in_reflectance": {"wavelength_nm": 670, "reflectance_percent": 69}, "interband_ε2": {"0.5 eV": 11, "0.75 eV": 21, "1 eV": 16, "1.25 eV": 14, "1.5 eV": 16, "2 eV": 24, "3 eV": 4.3, "5 eV": 3.2}, "plasmonic_quality_−ε1/ε2_at_633_nm": 0.76, "colour_CIELAB": {"L*": 93, "a*": -4, "b*": 0, "C*": 4}, "sunlight_absorbed_by_an_opaque_piece_percent": 18, "daylight_through_a_10_nm_film_percent": 21, "absorption_of_a_small_sphere_in_water_um2_per_um3": {"400 to 700 nm": 12, "700 to 1350 nm": 2.9}, "mean_interband_ε2_from_800_to_2500_nm": 16}, "ground_state": {"method": "r²SCAN", "program": "dft", "energy_above_hull_meV_per_atom": 50, "magnetic_order": "none"}, "notes_on_the_results": {"notes": ["With the transitions between bands, the lowest plasmon lies at 12.03 eV, where the mean ε₁ rises through zero and ε₂, with the free electrons' part, is 0.77.", "Up to 8 eV, the mean ε₂ of the transitions between bands has local peaks of 24 at 0.8 eV, 26 at 1.9 eV and 5.2 at 4.3 eV. It is already over 1 at 0.3 eV, the lowest energy that is looked at, so no onset is given. A clear window, in which it stays under 1 just above the plasmon, is looked for only where the plasmon lies under 5 eV.", "Between 0.5 and 5 eV, a small sphere of it in water absorbs with its most prominent peak at 1.80 eV, where its cross-section for each volume is 7.3 μm² per μm³ and ε is −14 + 21i. By 5 eV that cross-section has risen further, to 161. The sphere's plasmon needs ε₁ near −3.5 and a small ε₂.", "The remaining notes are on the crystal's structure and ground state.", "The crystal's relaxation began in space group Pmma with 4 atoms in the primitive cell, and ended within 0.03 Å of the higher symmetry of space group Pm-3m.", "Learned potentials relaxed some other structures of this formula and put them higher, and DFT didn't calculate them, so one may still be lower."]}, "run_times": {"this_property": ["r²SCAN single point with independent-particle optics (2 atoms, 2,048 k-points, 26 bands, k·p interpolation between the k-points): 14 s on 4 vCPUs (AMD EPYC)."]}}